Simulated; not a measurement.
{"formula": "La3InS6", "space_group": "P2_12_12", "property": "band gap under pressure", "method": {"name": "r²SCAN, from cells of slightly less and more volume with the shape and atoms relaxed, at 0 K", "program": "dft", "known_error": "In our tests of r²SCAN on nine mostly stiff crystals without moments, the gap's dE/d ln V was on average 1.0 eV from the measured one and its dE/dP 7 meV per GPa, though a soft crystal's error per GPa can be many times that."}, "notes": ["The remaining notes are on the crystal's structure and ground state.", "The gap in r²SCAN is typically 20 to 30% too narrow, by our tests."], "caution": "Some of these results are doubtful; see the notes after them.", "structure": {"cell": {"a": 14.012, "b": 17.003, "c": 4.09}, "sites": [["La", "4c", 0.0355, 0.2203, 0.2474], ["La", "4c", 0.1914, 0.6421, 0.2463], ["La", "4c", 0.2486, 0.3899, 0.2427], ["In", "2a", 0, 0, 0.9244], ["In", "2b", 0, 0.5, 0.7462], ["S", "4c", 0.0193, 0.3984, 0.2461], ["S", "4c", 0.103, 0.912, 0.2628], ["S", "4c", 0.1058, 0.1068, 0.7489], ["S", "4c", 0.114, 0.7432, 0.7476], ["S", "4c", 0.1767, 0.2823, 0.7447], ["S", "4c", 0.1861, 0.5168, 0.7459]], "relaxed_in": "r²SCAN", "starting_structure": "a measured one from the Crystallography Open Database"}, "values": {"gap_slope_with_pressure_meV_per_GPa": null, "gap_slope_with_log_volume_eV": null, "least_direct_gap_slope_with_log_volume_eV": null, "hydrostatic_bulk_modulus_GPa": null}, "ground_state": {"method": "r²SCAN", "program": "dft", "energy_above_hull_meV_per_atom": 0, "band_gap_eV": 1.4, "magnetic_order": "none"}, "notes_on_the_results": {"notes": ["Under pressure the structure rearranges, with atoms moving by up to 0.71 Å, so the numbers that follow may be far off, and don't count as results. With 2% less and more volume (steps of 0.02 in ln V), and the shape and atoms relaxed, the pressure changes by +0.71 and −1.40 GPa, which is a bulk modulus of 52.8 GPa. Each 1% of volume changes a by 0.10%, b by 0.38% and c by 0.52%. The r²SCAN gap changes by +5 meV when squeezed and by +42 meV when stretched. Those make no single slope. The squeezed side alone gives a dE/d ln V of −0.23 eV and the stretched side 2.11, and neither counts as a result. The least direct gap changes by +5 meV when squeezed and by +42 meV when stretched. Those make no single slope. The squeezed side alone gives a dE/d ln V of −0.23 eV and the stretched side 2.11, and neither counts as a result.", "Its elastic constants didn't settle whether the structure is mechanically stable, and these results are for it with its symmetry kept."]}, "run_times": {"this_property": ["r²SCAN relaxation in a fixed cell, 8 runs (40 atoms, 60 k-points): from 93 s (3 steps) to 3.8 min (7 steps) on 16 vCPUs (AMD EPYC), summing to 20 min.", "r²SCAN single point with band energies, 3 runs (40 atoms, bands at 21 k-points): from 38 s (12 k-points) to 45 s (10 k-points) on 16 vCPUs (AMD EPYC), summing to 2.1 min.", "Together these used 5.9 vCPU-hours."]}}